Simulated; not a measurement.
{"formula": "Sr3Ge2O7", "space_group": "I4/mmm", "property": "Raman spectrum", "method": {"name": "harmonic modes at Γ, from force constants, Born charges and Raman tensors by perturbation theory in r²SCAN, with Placzek's formula for a powder's areas at 532 nm and 300 K, off resonance", "program": "The DFT code, with our own scripts for the modes, their symmetries and their areas", "known_error": "In our tests on 40 insulators, half of 110 measured Raman lines were met within 1.4%, and nine in ten within 7%; the line of largest area was the one that is measured strongest in 8 of 10 crystals (whose spectra we took from memory), and no efficiency was set against a measured one."}, "notes": ["Strongest means of largest area. Widths aren't calculated, and a narrow line may stand taller.", "Only a few kinds of bond are examined in naming a mode's motion, so it may also stretch others.", "The remaining notes are on the crystal's structure and ground state.", "The gap in r²SCAN is typically 20 to 30% too narrow, by our tests."], "caution": "Some of these results are doubtful; see the notes after them.", "values": {"lines_allowed_by_symmetry": 10, "strongest_line_cm-1": 606, "strongest_line_percent_of_area": 44, "strongest_line_efficiency_1e-9_per_cm_per_sr": 79, "total_efficiency_1e-9_per_cm_per_sr": 180, "lines": [{"frequency_cm-1": 105, "symmetry": "Eg", "area_percent_of_strongest": "<1", "kinetic_energy_and_motion": "Sr 67%, Ge 22%"}, {"frequency_cm-1": 178, "symmetry": "A1g", "area_percent_of_strongest": 77, "kinetic_energy_and_motion": "Sr 74%"}, {"frequency_cm-1": 183, "symmetry": "Eg", "area_percent_of_strongest": 3, "kinetic_energy_and_motion": "Ge 51%, Sr 32%, O 16%"}, {"frequency_cm-1": 239, "symmetry": "A1g", "area_percent_of_strongest": 12, "kinetic_energy_and_motion": "Ge 63%, Sr 24%"}, {"frequency_cm-1": 291, "symmetry": "Eg", "area_percent_of_strongest": "<1", "kinetic_energy_and_motion": "O 75%, Ge 24%"}, {"frequency_cm-1": 316, "symmetry": "Eg", "area_percent_of_strongest": 2, "kinetic_energy_and_motion": "O 99%"}, {"frequency_cm-1": 336, "symmetry": "B1g", "area_percent_of_strongest": "<1", "kinetic_energy_and_motion": "O 100%"}, {"frequency_cm-1": 491, "symmetry": "A1g", "area_percent_of_strongest": 28, "kinetic_energy_and_motion": "O 89%"}, {"frequency_cm-1": 606, "symmetry": "A1g", "area_percent_of_strongest": 100, "kinetic_energy_and_motion": "O 85%; stretches Ge–O"}, {"frequency_cm-1": 611, "symmetry": "Eg", "area_percent_of_strongest": 2, "kinetic_energy_and_motion": "O 98%; stretches Ge–O"}], "optical_modes_by_where_symmetry_allows_them": {"Raman": "4A1g + B1g + 5Eg", "infrared": "5A2u + 6Eu", "neither Raman nor infrared": "B2u"}, "mean_electronic_permittivity": 3.92}, "structure": {"cell": {"a": 3.823, "c": 19.938}, "sites": [["Sr", "2a", 0, 0, 0], ["Sr", "4e", 0, 0, 0.1838], ["Ge", "4e", 0, 0, 0.404], ["O", "2b", 0, 0, 0.5], ["O", "4e", 0, 0, 0.3094], ["O", "8g", 0, 0.5, 0.0947]], "relaxed_in": "r²SCAN", "starting_structure": "a calculated one from the Open Quantum Materials Database"}, "ground_state": {"method": "r²SCAN", "program": "dft", "energy_above_hull_meV_per_atom": 76, "magnetic_order": "none"}, "notes_on_the_results": {"notes": ["The line at 178 cm⁻¹ is 77% as strong as the strongest, so the calculation's error could make them change places.", "In the vibration at 606 cm⁻¹, with the largest move of an atom taken as 0.1 Å, the first-order changes of length include −0.02 to +0.12 Å for Ge–O (1.89 to 1.91 Å long, and changing most at 1.89) and −0.10 to +0.01 Å for Sr–O (2.50 to 2.71 Å long, and changing most at 2.50).", "For the three strongest lines, the sites with at least 15% of the kinetic energy are: O2 (80%) in the A1g line at 606 cm⁻¹; Sr2 (74%) in the A1g line at 178 cm⁻¹; O3 (77%) in the A1g line at 491 cm⁻¹. An element's sites are numbered in the structure's order.", "With a least direct gap of only 2.91 eV in r²SCAN, the Raman strengths are rough, and in our test a gap of 1.2 eV gave ZnO the wrong strongest line. They grow fast as a gap narrows, so any error in the gap shows in them, and a laser of 2.33 eV that is near the real gap, or above it, gives other strengths, by resonance.", "A separate calculation of its harmonic spectrum, by frozen waves, found no imaginary mode at its own wavevectors."]}, "run_times": {"this_property": ["r²SCAN DFPT Γ-point phonons, permittivity and Born charges with their ground state (12 atoms, 100 k-points, further k-points of its own for the field's response): 74 s on 4 vCPUs (Intel Xeon Platinum 8375C).", "r²SCAN DFPT Raman tensors and χ⁽²⁾ with their ground state (12 atoms, 72 k-points, further k-points of its own for the field's response): 34 s on 16 vCPUs (AMD EPYC).", "Together these used 14 vCPU-minutes."]}}